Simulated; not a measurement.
{"capacitor": "A film of wurtzite Al₀.₆₇Sc₀.₃₃N (0001), 8 cation planes thick, at the polar bulk's lattice, between Ti-ended TiN(111) electrodes, with Mo in place of the metal of the electrode's first plane at the top face", "model": "It's a periodic stack at 0 K, which starts as one domain with abrupt, coherent interfaces, though the search may move their outermost anions. One slab of the electrode joins the film's top to the next image's bottom, which shorts the capacitor. The cell's area is 27.6 Å², each plane has 3 of the film's cations, and the electrodes are strained onto it. The alloy is one ordered arrangement, with the same composition in every layer, and its rarer cations in zigzag chains of neighbours across the film, so its gap can differ from a random alloy's. Unless a change is named, the film starts stoichiometric, in whole bilayers. Polarisation is counted from the flat, layered form's, so it points to the metal-polar face.", "method": "Plane-wave PAW DFT in VASP 6.6.1 at 520 eV, with 6 irreducible k-points, Gaussian smearing of 0.15 eV and no spin. For each face the learned potential PET-MAD proposed structures, from a basin-hopping search of the registry and the outermost atoms' places, at one orientation of the electrode. Where it found several low ones, they were ranked by three DFT steps each, in a film of 6 cation planes whose middle was held as in the bulk. The whole stack's atoms and its third cell vector were then relaxed in r²SCAN+rVV10, with PET-MAD proposing the steps. Every other method is a single point on that structure. A barrier is the distance from the Fermi level to the film's band edge, extrapolated to its outermost cations along the straight line of the electrostatic potential at its middle's atoms, whose slope is the field. In a polar (001) fluorite that line is fitted with a tail from each face, which falls to 31% a plane, so its field is the one that the middle would have without the faces' distortions. r²SCAN+rVV10's edges are those of a crystal that repeats the film's middle, on a Γ-centred mesh and without spin–orbit coupling. Each other method's edges are those, moved by its difference from r²SCAN+rVV10 in the bulk. r²SCAN+rVV10, PBEsol, LDA and RPBE, whose gaps are too small, are each self-consistent in the whole stack, as is TASK, whose gap is wider. The values with HSE06's edges keep r²SCAN+rVV10's potential and Fermi level in the stack. The polarisation is the Berry phase of the crystal that repeats the middle, and the displacement field adds the electrons' response to the film's field, by PBEsol's optical permittivity. A layer's offset is null where it lacks a fifth or more of the bulk's anions. A contact is a pair within 1.2 times the sum of its covalent radii, and isn't a bond where anions lie between two metals.", "known_errors": "These ideal interfaces miss our marks against measured ones, which are rough, oxidised and full of defects. Our 52 barriers with HSE06's edges are a mean of 0.6 eV (28%) off, counting three that we couldn't calculate as wholly wrong, and their changes between electrodes 0.47 eV (94%), with 71% of signs right. In GaN the Fermi level always came out too near the valence band, by up to 1.2 eV. In our own tests, HSE06 in the whole stack differed from its edges alone by a mean of 0.15 eV, and by up to 0.7 (25%). An electrode twice as thick moved two stacks' barriers by up to 0.07 eV (3%), and Quantum ESPRESSO matched VASP's PBEsol barriers to a mean of 0.01 eV (under 1%). The barriers' changes on switching also miss our mark. Eight are a mean of 0.7 eV (130%) from measured ones, which is worse than guessing no change. SrRuO₃'s screening length on BaTiO₃ is 2.1 and 3.4 times two measured ones. An electrode twice as thick moved two stacks' changes by 0.05 eV (14 and 10%). The four built-in voltages that we checked against measurements were a mean of 1.3 V (about 190%) off, and two had the wrong sign. These energies have no measured values to be checked against. Faces of nearly the same energy can have very different barriers, and the search can miss a lower one. Between HfO₂, Hf₀.₅Zr₀.₅O₂ and ZrO₂ on one electrode, beyond the usual shift between those films, 30% of the barriers differed by over 0.25 eV (14% of their mean), and the worst by 2.5 eV, which can reverse the change on switching. So such a difference may come from the face that was found, and not from the film or electrode.", "numerical_checks": {"polarised_upwards": "The relaxation took 7 DFT points, and left a largest force of 0.028 eV/Å. A single point with spin ended with moments of up to 0.36 µB, on Mo, and an energy 0.010 eV a cell lower. A finer k-mesh moves PBEsol's barriers by up to 0.009 eV (0.3% of its gap), and the voltage across the film from 0.894 to 0.910 V (by 2%). Spin moves r²SCAN+rVV10's barriers by up to 0.012 eV (0.4% of its gap), and the voltage across the film from 1.017 to 1.025 V (by 1%).", "polarised_downwards": "The relaxation took 5 DFT points, and left a largest force of 0.023 eV/Å. A single point with spin ended with no moment over 0.05 µB. A finer k-mesh moves PBEsol's barriers by up to 0.005 eV (0.2% of its gap), and the voltage across the film from -0.752 to -0.753 V (by 0%)."}, "doubts": ["The electrode is strained by up to 5.6%."], "the_film's_bulk": {"lattice": "stress-free", "atoms_in_its_cell": 12, "that_cell's_r²SCAN+rVV10_edges_A": [5.636, 5.657, 4.96], "angles_deg": [90.0, 90.0, 119.9], "gaps_eV": {"r²SCAN+rVV10": 3.28, "PBEsol": 2.8, "LDA": 2.75, "RPBE": 2.94, "TASK": 3.93, "HSE06": 4.2}, "the_polar_phase's_r²SCAN+rVV10_polarisation_across_the_film_uC_per_cm2": 106.3, "its_PBEsol_optical_permittivity": 5.7}, "the_electrodes": {"crystal": "rock-salt TiN", "face": "Ti-ended TiN(111)", "r²SCAN+rVV10_bulk_a_b_c_A": [4.222, 4.222, 4.222], "principal_strains_to_fit_the_film_percent": [-5.1, -5.6], "atomic_planes": 7, "atoms_in_its_first_plane": {"Ti": 4}}, "on_switching": {"about": "Each polarity has its own lowest interfaces, so these include any change in their bonding or registry, which a real electrode may not follow. The effective screening length is ε₀ times the barrier's change over the displacement field's, and is negative where that bonding outweighs the imperfect screening.", "the_bottom_electrode": {"electron_barrier_with_the_polarisation_pointing_away_less_towards_it_eV": {"r²SCAN+rVV10": -1.03, "PBEsol": -0.91, "LDA": -0.89, "RPBE": -0.95, "TASK": -1.14, "the_methods_agree_in_sign": "yes", "PBEsol_on_a_finer_k-mesh": -0.92, "r²SCAN+rVV10_with_spin": -1.02}, "r²SCAN+rVV10_effective_screening_length_A": -0.04}, "the_top_electrode": {"electron_barrier_with_the_polarisation_pointing_away_less_towards_it_eV": {"r²SCAN+rVV10": -0.81, "PBEsol": -0.73, "LDA": -0.71, "RPBE": -0.76, "TASK": -0.88, "the_methods_agree_in_sign": "yes", "PBEsol_on_a_finer_k-mesh": -0.74, "r²SCAN+rVV10_with_spin": -0.82}, "r²SCAN+rVV10_effective_screening_length_A": -0.031}, "built-in_voltage_as_the_top's_electron_barrier_less_the_bottom's_interpolated_to_no_displacement_field_V": {"r²SCAN+rVV10": 0.09, "PBEsol": 0.07, "LDA": 0.07, "RPBE": 0.07, "TASK": 0.14, "the_methods_agree_in_sign": "yes"}, "mean_of_the_two_electron_barriers_upwards_less_downwards_eV": {"r²SCAN+rVV10": -0.11, "PBEsol": -0.09, "LDA": -0.09, "RPBE": -0.09, "TASK": -0.13, "the_methods_agree_in_sign": "yes"}, "energy_polarised_upwards_less_downwards_J_per_m2": {"r²SCAN+rVV10": -0.55, "PBEsol": -0.53, "LDA": -0.62, "RPBE": -0.44, "the_methods_agree_in_sign": "yes", "PBEsol_on_a_finer_k-mesh": -0.53, "r²SCAN+rVV10_with_spin": -0.56}, "r²SCAN+rVV10_voltage_on_the_top_electrode_that_would_make_both_equally_stable_to_first_order_V": 0.24}, "what_the_change_does": {"about": "These are against the same capacitor with no change. The changed face was searched afresh, so they include any change in its reconstruction or registry, which can outweigh a small change's own effect.", "without_the_change": "It stays polar, with 106% of the bulk's polarisation across its middle.", "polarised_upwards": {"outcome": "It stays polar, with 105% of the bulk's polarisation across its middle.", "shift_of_the_top's_electron_barrier_eV": {"r²SCAN+rVV10": -0.09, "PBEsol": -0.11, "LDA": -0.1, "RPBE": -0.1, "TASK": -0.04, "the_methods_agree_in_sign": "too close to tell"}}, "polarised_downwards": {"outcome": "It stays polar, with 104% of the bulk's polarisation across its middle.", "shift_of_the_top's_electron_barrier_eV": {"r²SCAN+rVV10": 0.14, "PBEsol": 0.1, "LDA": 0.1, "RPBE": 0.11, "TASK": 0.2, "the_methods_agree_in_sign": "yes"}}}, "polarised_upwards": {"outcome": "It stays polar, with 105% of the bulk's polarisation across its middle.", "between_the_outermost_cation_planes_A": 17.48, "barriers_at_the_bottom_and_top_eV": {"HSE06's edges on r²SCAN+rVV10's line-up": {"for_electrons": [1.02, 2.03], "for_holes": [3.27, 2.25]}, "r²SCAN+rVV10": {"for_electrons": [0.68, 1.69], "for_holes": [2.69, 1.68]}, "PBEsol": {"for_electrons": [0.51, 1.4], "for_holes": [2.38, 1.48]}, "LDA": {"for_electrons": [0.48, 1.35], "for_holes": [2.36, 1.49]}, "RPBE": {"for_electrons": [0.58, 1.52], "for_holes": [2.44, 1.51]}, "TASK": {"for_electrons": [0.92, 2.08], "for_holes": [3.09, 1.94]}, "PBEsol_on_a_finer_k-mesh": {"for_electrons": [0.5, 1.41], "for_holes": [2.38, 1.47]}, "r²SCAN+rVV10_with_spin": {"for_electrons": [0.68, 1.71], "for_holes": [2.69, 1.66]}}, "upward_field_in_the_film_MV_per_cm": {"r²SCAN+rVV10": 5.8, "PBEsol": 5.1, "LDA": 5.0, "RPBE": 5.3, "TASK": 6.6}, "r²SCAN+rVV10_in_the_middle": {"upward_polarisation_of_its_structure_at_no_field_uC_per_cm2": 111.9, "upward_displacement_field_uC_per_cm2": 114.8, "strain_across_the_film_percent": 0.7}, "r²SCAN+rVV10_cation_planes_from_the_bottom": {"height_A": [0.0, 2.47, 4.95, 7.46, 9.96, 12.45, 14.94, 17.48], "cations'_offset_above_their_layer's_anions_A": [0.63, 0.52, 0.53, 0.54, 0.54, 0.53, 0.54, 0.58], "that_offset_in_the_bulk_A": [0.5, 0.5, 0.5, 0.5, 0.5, 0.5, 0.5, 0.5], "states_at_the_Fermi_level_per_eV_and_cation": [0.084, 0.0098, 0.0013, 0.00015, 0.00027, 0.00094, 0.012, 0.047], "cations'_mean_Bader_charge_e": [2.14, 2.23, 2.23, 2.22, 2.22, 2.23, 2.22, 1.98]}, "r²SCAN+rVV10_interfaces": {"bottom": {"outermost_cations_to_the_electrode's_first_plane_A": 2.46, "that_plane's_buckling_A": 0.07, "outermost_non-metals'_heights_beyond_those_cations_A": {"N": [0.2, 0.83, 0.87]}, "contacts_from_the_film_to_the_electrode": [{"pair": "N–Ti", "per_nm2": 25.3, "shortest_and_mean_A": [2.22, 2.29]}, {"pair": "Al–Ti", "per_nm2": 14.5, "shortest_and_mean_A": [2.62, 2.86]}, {"pair": "Sc–Ti", "per_nm2": 14.5, "shortest_and_mean_A": [2.69, 3.18]}], "Bader_charge_of_the_electrode's_nearer_half_e_per_nm2": 5.75, "outermost_non-metals'_mean_Bader_charges_e": {"N": -2.18}, "search": "Of 192 structures relaxed on PET-MAD, no other was distinct and low enough to try in DFT."}, "top": {"outermost_cations_to_the_electrode's_first_plane_A": 2.58, "that_plane's_buckling_A": 0.31, "outermost_non-metals'_heights_beyond_those_cations_A": {"N": [-0.63, -0.62, -0.48]}, "contacts_from_the_film_to_the_electrode": [{"pair": "Sc–Mo", "per_nm2": 25.3, "shortest_and_mean_A": [2.79, 3.65]}, {"pair": "Al–Mo", "per_nm2": 21.7, "shortest_and_mean_A": [2.92, 3.0]}], "Bader_charge_of_the_electrode's_nearer_half_e_per_nm2": -2.58, "outermost_non-metals'_mean_Bader_charges_e": {"N": -2.21}, "search": "PET-MAD relaxed 192 structures, and DFT tried 4. In J/m² over the chosen one they had 0.66, 0.00, 0.70, 1.08 in r²SCAN+rVV10, roughly, and -0.07, 0.00, 0.21, 0.22 on PET-MAD."}}, "r²SCAN+rVV10_structure": {"formula": "N36Sc8Al16Mo4Ti12", "cell_A": [[5.636, 0.0, 0.0], [-2.818, 4.905, 0.0], [-1.121, -2.431, 30.157]], "atoms_x_y_z_A": "Ti 1.74 3.26 -4.94; Ti 3.14 0.81 -4.94; Ti -1.08 3.27 -4.93; Ti 0.34 0.81 -4.92; N 4.55 1.63 -3.70; N 3.15 4.11 -3.69; N 0.32 4.07 -3.67; N 1.76 1.62 -3.66; Ti 1.72 4.90 -2.48; Ti 3.17 2.51 -2.47; Ti 0.32 2.42 -2.47; Ti -1.07 4.89 -2.41; N 1.72 3.10 -0.87; N 4.55 1.77 -0.83; N -0.85 4.89 -0.20; Al 2.79 1.65 -0.01; Al -0.04 3.22 0.00; Sc 2.72 4.89 0.02; N 2.95 1.83 1.83; N 0.14 3.06 1.84; N 2.67 4.89 2.17; Sc -0.84 4.90 2.34; Al -0.94 1.68 2.53; Al 1.88 3.20 2.53; N -1.02 1.79 4.39; N 1.80 3.09 4.39; N -0.76 4.89 4.50; Sc 2.78 4.89 4.86; Al 0.02 3.22 5.00; Al 2.84 1.66 5.00; N 0.09 3.12 6.87; N 2.91 1.76 6.87; N 2.69 4.89 7.02; Sc -0.87 4.89 7.42; Al -0.94 1.66 7.47; Al 1.88 3.22 7.47; N 4.62 1.76 9.35; N 1.80 3.12 9.35; N -0.79 4.89 9.56; Sc 2.76 4.89 9.92; Al 0.02 3.21 9.97; Al 2.84 1.67 9.98; N 0.10 3.11 11.85; N 2.92 1.77 11.85; N 2.68 4.89 12.05; Sc -0.86 4.89 12.39; Al -0.94 1.67 12.48; Al 1.88 3.21 12.48; N -1.02 1.78 14.35; N 1.80 3.11 14.35; N -0.78 4.90 14.52; Sc 2.76 4.90 14.88; Al 0.02 3.22 14.97; Al 2.84 1.67 14.97; N 0.10 3.11 16.85; N 2.91 1.77 16.86; N 2.64 4.89 17.00; Sc -0.89 4.89 17.47; Al 1.88 3.22 17.47; Al -0.94 1.67 17.50; Mo 4.91 0.01 19.95; Mo 0.53 2.48 20.02; Mo 3.46 2.43 20.03; Mo 2.05 0.02 20.26; N 2.02 3.30 21.36; N 3.53 0.83 21.40; N 0.57 0.87 21.41; N -0.81 3.24 21.44; Ti 2.03 1.65 22.68; Ti 0.62 4.10 22.69; Ti -2.22 4.10 22.69; Ti -0.80 1.65 22.71; N 3.43 2.47 23.94; N 2.02 0.02 23.94; N 4.85 0.01 23.96; N 0.63 2.46 23.96"}}, "polarised_downwards": {"outcome": "It stays polar, with 104% of the bulk's polarisation across its middle.", "between_the_outermost_cation_planes_A": 17.43, "barriers_at_the_bottom_and_top_eV": {"HSE06's edges on r²SCAN+rVV10's line-up": {"for_electrons": [2.04, 1.22], "for_holes": [2.24, 3.06]}, "r²SCAN+rVV10": {"for_electrons": [1.7, 0.88], "for_holes": [1.66, 2.48]}, "PBEsol": {"for_electrons": [1.42, 0.67], "for_holes": [1.46, 2.21]}, "LDA": {"for_electrons": [1.36, 0.64], "for_holes": [1.47, 2.19]}, "RPBE": {"for_electrons": [1.53, 0.76], "for_holes": [1.49, 2.27]}, "TASK": {"for_electrons": [2.06, 1.19], "for_holes": [1.95, 2.82]}, "PBEsol_on_a_finer_k-mesh": {"for_electrons": [1.42, 0.67], "for_holes": [1.46, 2.21]}}, "upward_field_in_the_film_MV_per_cm": {"r²SCAN+rVV10": -4.7, "PBEsol": -4.3, "LDA": -4.2, "RPBE": -4.5, "TASK": -5.0}, "r²SCAN+rVV10_in_the_middle": {"upward_polarisation_of_its_structure_at_no_field_uC_per_cm2": -111.0, "upward_displacement_field_uC_per_cm2": -113.4, "strain_across_the_film_percent": 0.7}, "r²SCAN+rVV10_cation_planes_from_the_bottom": {"height_A": [0.0, 2.5, 4.99, 7.48, 9.98, 12.48, 14.96, 17.43], "cations'_offset_above_their_layer's_anions_A": [-0.55, -0.52, -0.53, -0.53, -0.53, -0.52, -0.52, -0.58], "that_offset_in_the_bulk_A": [-0.5, -0.5, -0.5, -0.5, -0.5, -0.5, -0.5, -0.5], "states_at_the_Fermi_level_per_eV_and_cation": [0.038, 0.008, 0.0011, 0.00023, 0.00011, 0.00063, 0.0061, 0.044], "cations'_mean_Bader_charge_e": [1.72, 2.22, 2.23, 2.23, 2.23, 2.23, 2.23, 2.17]}, "r²SCAN+rVV10_interfaces": {"bottom": {"outermost_cations_to_the_electrode's_first_plane_A": 2.57, "that_plane's_buckling_A": 0.27, "outermost_non-metals'_heights_beyond_those_cations_A": {"N": [-0.58, -0.57, -0.5]}, "contacts_from_the_film_to_the_electrode": [{"pair": "Sc–Ti", "per_nm2": 25.3, "shortest_and_mean_A": [2.78, 3.66]}, {"pair": "Al–Ti", "per_nm2": 21.7, "shortest_and_mean_A": [2.95, 2.98]}], "Bader_charge_of_the_electrode's_nearer_half_e_per_nm2": 0.3, "outermost_non-metals'_mean_Bader_charges_e": {"N": -2.23}, "search": "PET-MAD relaxed 192 structures, and DFT tried 4. In J/m² over the chosen one they had 0.00, 0.58, 0.59, 0.72 in r²SCAN+rVV10, roughly, and 0.00, 0.15, 0.19, 0.21 on PET-MAD."}, "top": {"outermost_cations_to_the_electrode's_first_plane_A": 2.47, "that_plane's_buckling_A": 0.08, "outermost_non-metals'_heights_beyond_those_cations_A": {"N": [0.13, 0.77, 0.85]}, "contacts_from_the_film_to_the_electrode": [{"pair": "N–Mo", "per_nm2": 25.3, "shortest_and_mean_A": [2.27, 2.34]}, {"pair": "Al–Mo", "per_nm2": 14.5, "shortest_and_mean_A": [2.64, 2.86]}, {"pair": "Sc–Mo", "per_nm2": 14.5, "shortest_and_mean_A": [2.71, 3.19]}], "Bader_charge_of_the_electrode's_nearer_half_e_per_nm2": 3.6, "outermost_non-metals'_mean_Bader_charges_e": {"N": -2.01}, "search": "PET-MAD relaxed 192 structures, and DFT tried 2. In J/m² over the chosen one they had 0.00, 0.32 in r²SCAN+rVV10, roughly, and 0.00, 0.30 on PET-MAD."}}, "r²SCAN+rVV10_structure": {"formula": "N36Sc8Al16Ti12Mo4", "cell_A": [[5.636, 0.0, 0.0], [-2.818, 4.905, 0.0], [-2.637, -1.605, 30.241]], "atoms_x_y_z_A": "N 2.30 2.46 -6.32; N 0.90 0.01 -6.32; N -0.51 2.46 -6.32; N 3.72 0.01 -6.31; Ti 0.90 3.27 -5.07; Ti 2.30 0.83 -5.06; Ti 5.13 0.83 -5.06; Ti 3.71 3.28 -5.03; N 3.72 1.66 -3.81; N -0.54 4.10 -3.80; N 2.32 4.08 -3.80; N 0.90 1.64 -3.79; Ti 3.71 0.01 -2.75; Ti -0.48 2.48 -2.54; Ti 2.31 2.43 -2.52; Ti 0.85 0.02 -2.48; Al -1.87 3.27 -0.02; Al 0.94 1.67 -0.02; Sc 3.73 0.02 0.03; N 0.20 0.02 0.50; N 2.73 1.83 0.57; N -0.09 3.12 0.58; Al 2.80 1.71 2.46; Al -0.02 3.24 2.46; Sc 0.07 0.02 2.60; N 3.59 0.02 2.89; N 1.03 1.82 3.09; N -1.79 3.13 3.10; Al 3.77 3.24 4.96; Al 0.95 1.71 4.96; Sc 3.67 0.02 5.04; N 0.13 0.02 5.37; N 2.72 1.80 5.59; N -0.10 3.14 5.59; Al 2.80 1.71 7.46; Al -0.02 3.24 7.46; Sc 0.06 0.02 7.52; N 3.61 0.02 7.88; N -1.80 3.15 8.08; N 1.02 1.80 8.08; Al 3.76 3.26 9.96; Al 0.94 1.70 9.96; Sc 3.70 0.02 10.02; N 0.14 0.02 10.41; N 2.73 1.80 10.56; N -0.09 3.16 10.56; Al 2.80 1.69 12.43; Al -0.02 3.26 12.43; Sc 0.04 0.02 12.58; N 3.58 0.02 12.93; N 1.03 1.83 13.04; N -1.79 3.13 13.05; Al 3.76 3.23 14.90; Al 0.94 1.72 14.90; Sc 3.66 0.02 15.10; N 0.16 0.02 15.26; N 2.68 1.87 15.60; N -0.13 3.08 15.60; Sc 0.10 0.03 17.41; Al 2.88 1.69 17.44; Al 0.04 3.29 17.45; N 3.68 0.03 17.56; N -1.73 3.20 18.20; N 1.11 1.77 18.28; Mo 3.86 0.03 19.85; Mo 2.50 2.54 19.91; Mo -0.33 2.42 19.92; Mo 1.09 0.07 19.93; N -0.32 4.10 21.28; N 3.87 1.65 21.28; N 2.48 4.16 21.28; N 1.09 1.68 21.32; Ti 3.89 0.03 22.65; Ti -0.32 2.49 22.66; Ti 1.08 0.04 22.66; Ti 2.49 2.49 22.67"}}, "notes_on_the_results": {"doubts": ["With the film polarised downwards, the top electrode's plane 1, counted from the film, slid over the next by 1.6 Å, out of its crystal's stacking."]}, "run_times": ["r²SCAN+rVV10 relaxation of the film's bulk crystal in VASP (12 atoms): 1,844 s on 32 vCPUs (AMD EPYC).", "r²SCAN+rVV10, PBEsol, LDA, RPBE, TASK band edges of the film's bulk crystal in VASP (12 atoms): 82 s on 32 vCPUs (Intel Xeon).", "HSE06 band edges of the film's bulk crystal in VASP (12 atoms): 927 s on 32 vCPUs (AMD EPYC).", "r²SCAN+rVV10 Berry phases and PBEsol optical permittivity of the film's bulk crystal in VASP (12 atoms): 672 s on 32 vCPUs (AMD EPYC).", "r²SCAN+rVV10 relaxation of an electrode's bulk crystal in VASP (8 atoms): 752 s on 16 vCPUs (AMD EPYC).", "search for an interface's structure with the learned potential PET-MAD, 4 runs (52 atoms): 140 to 307 s each on 32 vCPUs (AMD EPYC, Intel Xeon).", "first relaxation of a capacitor with the learned potential PET-MAD, 13 runs (64 to 76 atoms): 11 to 17 s each on 8 vCPUs (AMD EPYC, Intel Xeon).", "r²SCAN+rVV10 relaxation of a capacitor in VASP, with steps from PET-MAD, 13 runs (64 to 76 atoms): 769 to 2,004 s each on 32 vCPUs (AMD EPYC, Intel Xeon).", "r²SCAN+rVV10 single point of a capacitor in VASP, with Bader charges by critic2, 3 runs (76 atoms): 463 to 509 s each on 32 vCPUs (AMD EPYC, Intel Xeon).", "PBEsol, LDA, RPBE single points of a capacitor in VASP, 3 runs (76 atoms): 374 to 489 s each on 32 vCPUs (AMD EPYC).", "PBEsol single point of a capacitor in VASP, 3 runs (76 atoms): 373 to 401 s each on 32 vCPUs (AMD EPYC).", "r²SCAN+rVV10 single point of a capacitor with spin in VASP, 3 runs (76 atoms): 1,106 to 1,259 s each on 32 vCPUs (AMD EPYC, Intel Xeon).", "TASK single point of a capacitor in VASP, 3 runs (76 atoms): 415 to 473 s each on 32 vCPUs (AMD EPYC, Intel Xeon).", "r²SCAN+rVV10 band edges and Berry phase of a crystal that repeats the film's middle in VASP, 3 runs (12 atoms): 86 to 120 s each on 32 vCPUs (AMD EPYC, Intel Xeon)."]}